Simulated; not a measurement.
{"title": "P in place of N, by its depth in H-covered GaN(000-1)", "sort": "surface segregation", "process": "epitaxy on GaN from the vapour, or its doping, pretreatment or contamination", "equation": "P (deep) + N (shallow) → P (shallow) + N (deep)", "surface": "H-covered GaN(000-1): the face that ends in N. Three top atoms in four bear H.", "series": [{"series": "surface segregation, as the dopant changes (its sublattice: anion sites; crystal: GaN; face: (000-1); cover: H; with one top atom in four uncovered)", "what_changes": "the dopant", "here": "P"}, {"series": "surface segregation, as the face changes (dopant: P; its sublattice: anion sites; crystal: GaN; cover: H)", "what_changes": "the face", "here": "(000-1), with one top atom in four uncovered"}, {"series": "surface segregation, as the crystal changes (dopant: P; its sublattice: anion sites; face: (000-1); cover: H; with one top atom in four uncovered)", "what_changes": "the crystal", "here": "GaN"}], "method": {"slab": "The slab has 10 atomic layers, and was built at the bulk's r²SCAN+rVV10 lattice constants. Its lowest two layers are held, as is the underside's ending of H on three dangling bonds in four and NH₃ on the fourth. The top's reconstruction and cover were chosen, and weren't tested against others. The dopant was relaxed from the lattice's sites. No other form, such as an interstitial, was searched for. For this record DFT relaxed all but the 45 held atoms of the slab's 150 (Ga₆₀PN₆₂H₂₇), in a periodic cell of 11.01 by 11.01 Å at 120° (1.05 nm²) that is 27.5 Å high.", "dft": "Plane-wave PAW DFT in our DFT code, with a cutoff of 510 eV (around which the plane waves fade out), a 2×2 mesh of k-points shifted from Γ by 0.5 and 0.5 of a step, Gaussian smearing of 0.02 eV and a dipole correction. Structures were converged on r²SCAN+rVV10's own forces, to 0.03 eV/Å unless a doubt says otherwise, by our optimiser, in which a learned potential only chooses the next point. Each energy is then a single point with a search for lower electronic states, magnetic ones included. The values in HSE06-D3(BJ), rev-vdW-DF2, RPBE and ωB97M-V are such single points on r²SCAN+rVV10's structures, and not those methods' own minima or saddles. RPBE has no dispersion term, so can put a state that dispersion binds, as it does a large adsorbed molecule, far too high.", "search": "Each slab was relaxed by DFT from the built lattice, with no search for rebuilt forms, so a lower form may exist."}, "known_errors": ["This sort of step missed our check against measurements. Against 6 measured segregation enthalpies on Si(001) and Ge(001), r²SCAN+rVV10 was off by 0.29 eV on average (53% of their mean size), and too low in 4. On the same structures the error was 0.30 eV (53%) in HSE06-D3(BJ), 0.26 eV (47%) in rev-vdW-DF2, 0.28 eV (51%) in RPBE. Of 9 differences over 0.3 eV between those cases, r²SCAN+rVV10 had the right sign in 8, and was off by 0.39 eV (72%) on average. The references are all one laboratory's, from growth that may not have reached equilibrium, and no compound was checked.", "On our structures, mostly of non-metals, VASP's single points repeated 133 of r²SCAN+rVV10's barriers to 0.008 eV on average (1% of their mean size), and 159 reaction energies to 0.012 eV (1%). A finer k-mesh moved such values by under 0.01 eV on average (under 1%), and by 0.17 eV at most.", "Segregation energies can depend more on the k-mesh than that average, where the dopant gives a carrier. A dopant can also give its carrier to the surface's own states, and its energy then needn't have levelled off by the deep reference's layer.", "Energies are electronic ones, extrapolated to no smearing, with no zero-point, thermal or entropy terms and no spin–orbit coupling. They hold for this slab and coverage, and the slab's size wasn't varied for this case."], "values": [{"quantity": "segregation energy to the top atomic layer (a covered site)", "definition": "The neutral slab's energy with the P atom there, less that with it in the fifth atomic layer, so it's negative where the shallower site is favoured. There is one P atom to 105 Å² of the face, so neither state is the dilute bulk's. Where a layer has several such sites, the lowest counts. In a covered site the P atom starts bonded to that site's H.", "eV": {"r²SCAN+rVV10": -0.41, "HSE06-D3(BJ)": -0.27, "rev-vdW-DF2": -0.3, "RPBE": -0.24, "ωB97M-V": -0.43}, "agreement": "The slab's 4 methods with dispersion agree on the sign, and span 0.16 eV, or 39% of r²SCAN+rVV10's value. RPBE, without dispersion, has the same sign as r²SCAN+rVV10."}, {"quantity": "segregation energy to the top atomic layer (a threefold site)", "definition": "As for the value before, at this site.", "eV": {"r²SCAN+rVV10": -1.99, "HSE06-D3(BJ)": -1.89, "rev-vdW-DF2": -1.87, "RPBE": -1.86, "ωB97M-V": -2.08}, "agreement": "The slab's 4 methods with dispersion agree on the sign, and span 0.21 eV, or 11% of r²SCAN+rVV10's value. RPBE, without dispersion, has the same sign as r²SCAN+rVV10."}, {"quantity": "segregation energy to the third atomic layer", "definition": "As for the value before, at this site.", "eV": {"r²SCAN+rVV10": -0.28, "HSE06-D3(BJ)": -0.27, "rev-vdW-DF2": -0.28, "RPBE": -0.28, "ωB97M-V": -0.3}, "agreement": "The slab's 4 methods with dispersion agree on the sign, and span 0.03 eV, or 11% of r²SCAN+rVV10's value. RPBE, without dispersion, has the same sign as r²SCAN+rVV10."}], "states": {"about": "All of these are r²SCAN+rVV10's, unless a key names another method. An atom's number is its place in the cell, and a bonded neighbour is any atom within about 1.3 times the sum of the covalent radii, which at a saddle can be a mere contact. A slab's gap and edges are those of the whole thin slab at its k-points, surface states and underside included, so they aren't the material's own. Those points omit Γ, so they can overstate even the slab's gap, and serve only to compare states. The dipole is the whole cell's, and is positive where its positive end is on top.", "each": [{"state": "P in the top atomic layer (a covered site)", "formula": "Ga₆₀PN₆₂H₂₇", "forms_relaxed_by_dft": 1, "bonded_neighbours_Å": {"P5": "H149 1.41, Ga18 2.27, Ga15 2.27, Ga19 2.27"}, "bader_charges_e": {"P5": -0.24}, "gap_eV": {"r²SCAN+rVV10": 3.05, "HSE06-D3(BJ)": 3.8}, "band_edges_from_the_vacuum_eV": {"r²SCAN+rVV10": {"highest_filled": -4.47, "lowest_empty": -1.42}, "HSE06-D3(BJ)": {"highest_filled": -4.94, "lowest_empty": -1.13}}, "dipole_e_Å": 0.1, "positions_Å": "P5 1.82 3.18 19.72; Ga15 0.88 1.38 18.70; Ga18 3.81 3.18 18.64; Ga19 0.88 4.98 18.70; H149 1.94 3.17 21.12"}, {"state": "P in the top atomic layer (a threefold site)", "formula": "Ga₆₀PN₆₂H₂₇", "forms_relaxed_by_dft": 1, "bonded_neighbours_Å": {"P1": "Ga23 2.28, Ga13 2.28, Ga15 2.28"}, "bader_charges_e": {"P1": -1.03}, "gap_eV": {"r²SCAN+rVV10": 3.12, "HSE06-D3(BJ)": 3.86}, "band_edges_from_the_vacuum_eV": {"r²SCAN+rVV10": {"highest_filled": -4.76, "lowest_empty": -1.64}, "HSE06-D3(BJ)": {"highest_filled": -5.19, "lowest_empty": -1.33}}, "dipole_e_Å": -0.05, "positions_Å": "P1 1.83 0.00 20.02; Ga13 3.68 0.00 18.68; Ga15 0.91 1.60 18.68; Ga23 0.91 -1.60 18.68"}, {"state": "P in the third atomic layer", "formula": "Ga₆₀PN₆₂H₂₇", "forms_relaxed_by_dft": 2, "bonded_neighbours_Å": {"P30": "Ga40 2.22, Ga44 2.22, Ga41 2.23, Ga18 2.25"}, "bader_charges_e": {"P30": -1.13}, "gap_eV": {"r²SCAN+rVV10": 2.93, "HSE06-D3(BJ)": 3.6}, "band_edges_from_the_vacuum_eV": {"r²SCAN+rVV10": {"highest_filled": -4.28, "lowest_empty": -1.35}, "HSE06-D3(BJ)": {"highest_filled": -4.7, "lowest_empty": -1.1}}, "dipole_e_Å": 0.19, "positions_Å": "Ga18 3.67 3.18 19.15; P30 3.67 3.18 16.90; Ga40 4.69 1.41 16.01; Ga41 1.63 3.18 16.00; Ga44 4.69 4.94 16.01"}, {"state": "P in the fifth atomic layer", "formula": "Ga₆₀PN₆₂H₂₇", "forms_relaxed_by_dft": 2, "bonded_neighbours_Å": {"P49": "Ga61 2.20, Ga71 2.20, Ga63 2.20, Ga37 2.23"}, "bader_charges_e": {"P49": -1.11}, "gap_eV": {"r²SCAN+rVV10": 2.83, "HSE06-D3(BJ)": 3.48}, "band_edges_from_the_vacuum_eV": {"r²SCAN+rVV10": {"highest_filled": -4.16, "lowest_empty": -1.33}, "HSE06-D3(BJ)": {"highest_filled": -4.57, "lowest_empty": -1.09}}, "dipole_e_Å": 0.19, "positions_Å": "Ga37 1.83 0.00 16.43; P49 1.83 0.00 14.21; Ga61 3.88 0.00 13.40; Ga63 0.81 1.77 13.39; Ga71 0.81 -1.77 13.39"}]}, "run_times": ["r²SCAN+rVV10 relaxation in our DFT code, with the learned potential PET-MAD choosing the steps, 6 runs (150 atoms): 105 to 294 s each on 16 vCPUs (AMD EPYC, Intel Xeon).", "r²SCAN+rVV10 single point in our DFT code, with a search for lower electronic states, 6 runs (150 atoms): 104 to 152 s each on 16 vCPUs (AMD EPYC).", "rev-vdW-DF2 single point in our DFT code, with a search for lower electronic states, 4 runs (150 atoms): 81 to 252 s each on 16 vCPUs (AMD EPYC, Intel Xeon).", "RPBE single point in our DFT code, with a search for lower electronic states, 4 runs (150 atoms): 79 to 119 s each on 16 vCPUs (AMD EPYC, Intel Xeon).", "HSE06-D3(BJ) single point in our DFT code, with a search for lower electronic states, 4 runs (150 atoms): 23 to 26 s each on one H100.", "ωB97M-V single point in our DFT code, with a search for lower electronic states, 4 runs (150 atoms): 57 to 78 s each on one H100."]}